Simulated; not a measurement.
{"film": "CuAl2", "face": "θ-CuAl₂(001)", "precursor": "Cu(hfac)(vtms)", "co_reactants": ["AlI3", "H2"], "abbreviations": {"vtms": "vinyltrimethylsilane, SiC5H12", "Hhfac": "hexafluoroacetylacetone (enol), C5H2O2F6", "hfac": "hexafluoroacetylacetonate, C5HO2F6"}, "about": "A calculated cycle of thermal atomic layer deposition (ALD), in growth on one face of the film itself, so it says nothing of nucleation on another material. Its values are calculated, and use a measurement only where they say so. The precursor and the process may never have been tried, and volatility wasn't calculated. * marks an adsorbed species, (g) a gas and (s) a solid. Formulas show which atoms are joined, and no multiple bonds.", "caveat": "In rev-vdW-DF2's tests of this slab with Cl, CO and an adatom, a finer k-mesh than the energies' moved an energy of adsorption by up to 0.07 eV (5.8%), a wider cell (where the site was the same) by 0.02 eV (1.8%), and more held layers by 0.10 eV (8.0%), where the percentages are of those energies' mean size. The film is taken to be this form of the crystal, though it may grow in another, or be amorphous.", "series": ["Thermal ALD on θ-CuAl₂(001) with AlI3 and then H2, in which the metal's precursor changes", "Thermal ALD on θ-CuAl₂(001) from Cu(hfac)(vtms), in which the co-reactant changes", "Thermal ALD from Cu(hfac)(vtms) and AlI3 and then H2, in which the film or its face changes"], "conditions": "Cu(hfac)(vtms) at 10 Pa for 2 s, then AlI3 at 100 Pa for 10 s, then H2 at 100 Pa for 10 s, each followed by 5 s in vacuum. Single AlI3 units are in equilibrium with larger molecules, which are taken to land as such units with no barrier.", "method": {"slab": "The slab was cut from the crystal at rev-vdW-DF2's lattice (a = 6.044, c = 4.870 Å), and is 7.1 Å thick, with its lowest 55% of atoms held and Al outermost. In rev-vdW-DF2 it had the lowest surface energy of 29 endings of 9 low-index faces that aren't polar, each in its smallest cell, at chemical potentials midway between those of the film's equilibria with its two neighbouring solids.", "dft": "Plane-wave PAW DFT in our DFT code. Each adsorbed fragment and each step was calculated alone on a slab about 11 to 14 Å wide. Learned potentials proposed poses and paths, and rev-vdW-DF2 gave the structures and the adsorbates' harmonic vibrations. r²SCAN+rVV10, optB88-vdW and RPBE are single points on those. optB88-vdW is close kin to rev-vdW-DF2, so their agreement shows little. RPBE has no dispersion, and can leave a molecule unbound on those structures, which acts as a false barrier to its landing, so its kinetics means little for bulky precursors.", "network": "The steps were listed by rule: the loss of each ligand, the scissions of small fragments, chosen transfers of H and of ligands, and the ways to volatile products. A step outside that list may be faster. A metal complex or silane that any of our cycles doses is taken only in the pose in which it lands, even where a step makes it on the face. Some have a form that is lower by 0.2 to about 2 eV, so such a step can be far too slow. A larger ligand breaks down only by the one or two routes that a rough search with the learned potential PET-MAD found easiest, and takes H in one order. That choice matters: for one Ru precursor, adding other cycles' carbon fragments cut the growth 7 to 600 times, and the precursor's own deposition thousands of times. The co-reactant by itself runs on all this cycle's steps, which depend on the precursor's ligands, so its own deposit, and whether growth counts as self-limited, can differ greatly between cycles on one face.", "rates": "Harmonic transition-state theory, on the adsorbates' own modes less a saddle's lowest, with those under 50 cm⁻¹ raised to that, and ideal gases with their full entropy. There's no tunnelling, and equivalent paths count once. Diffusion and a molecule's landing in its adsorbed state are assumed to have no barrier. An atom joins or leaves a solid, with no barrier, as a bare adatom. On a flat face a lone one usually lies well above the solid, so the last ligand may leave more easily at a real step or island. A metal atom can also do so with one of the face's O, as at a kink, and in a further run with one halogen. Either can give etching, which may or may not be real. Where DFT's layers of a compound film's own elements, or of Al or Zn, gather into islands, atoms also pass straight between those and the solids, which can speed etching as well as growth, though a step's values are a lone adatom's. Other atoms first have to leave theirs.", "simulation": "Our own mean-field rate equations, with 15 sites a nm² and nothing fitted to measurements, ran from the clean face for up to 100 cycles. Residues can go on building up for thousands, so even a growth that isn't marked as still changing may later fall, or stop. By-products never return, one with a metal, Si or B but no C or H leaves no faster than its vapour pressure in that functional allows (where it isn't also a reactant, and the calculated solids and 100 Pa of O2 can make it up; RPBE's is often many powers of ten above the others', and can give false etching), and the face keeps its structure. In a cycle, residues stay on top and block the face, and a solid that their chemical potentials favour is only noted. The precursor was also run by itself, on the steps that all its cycles on this face share, and once more with its metal's carbides, nitrides, oxides and phosphides free to grow and one atomic layer of the film within reach. Any carbon of its own can also become graphite, with no barrier, in a third such run, and in no other. In those three its own O, and its N except on a nitride, are crowded as its other fragments are. No other solid has a surface of its own, so the model can miss the growth of an oxide that ends a real window. The cycles ended sooner only where they repeated exactly, or were very slow to integrate. Any others are marked as still changing if their deposit varied by over 5% plus 0.005 atoms a nm² in the last 30, unless they swing. A swing's mean can depend on the time steps. The metal and each calculated compound of the film's two elements can grow, with no barrier to nucleation or to mixing, though a bare metal atom reaches a compound only through its pure solid, and one atomic layer of the earlier film can react in each cycle, or in the whole of a reactant's run by itself. Many windows rest on that depth. Bare foreign adatoms that are under 1e-20 a site name no solid, unless the face also holds islands of them, or bare carbon chains.", "crowding": "A fragment's binding weakens as in DFT's layers of it, or of one with the same two or more atoms other than H, and steeply beyond the densest, which a small cell can make too sharp for a large ligand. Any other, and NH3, is raised by the layer's spreading pressure times its van der Waals footprint, and if it's volatile by at most its binding. Any attraction in DFT's layers is left out, unless single atoms gather into islands. A gas with a calculated vapour pressure counts as volatile above 1e-4 Pa, a sharp switch that can itself start or stop the growth. Only this cycle's own layers lend their curves, so another cycle on this face may crowd the same fragment differently. A molecule that may lie on top of the layer takes almost no room, so one that evaporates slowly can pile up past a layer. A metal complex's saddle is raised as its reactants are, and any other by the mean of its two sides. There are no hydrogen bonds between unlike species, so NH3 and H2O are hindered too much. In 5678 of our rev-vdW-DF2 calculations of a fragment or a saddle in a layer of another, made after this rule was chosen, the mean rise was 0.52 eV, and 0.80 eV by this rule, whose mean error was 0.50 eV (77% of the rises' mean size). 40% of those layers were of O, CO, Cl or F, and 75% on pure metals. A full layer can jam, since a step's products need their whole size in it, which can give a false lack of growth. Growth can be very sensitive to those sizes: making one residue 7% smaller cut one cycle's a hundredfold, and giving fragments that differ only in H their own sizes, in place of one, moved some onsets by over 200 K, in several functionals alike. The model also assumes that H crowds only H, that bare metal atoms crowd only each other, that a co-reactant's own O, N, halogen, Si, B, Al or Zn species crowd only each other (but for O beside a halide or oxide precursor), and that all the rest crowd each other. In DFT's layers those groups do crowd each other. The assumption stands in for a real layer's defects and for reactions on top of it, so the groups' amounts can add up to more than a real face holds. One further run has a single group. Where a layer was calculated in two cells, and its lone fragment binds more strongly in the wider one than in the narrower, that gain is left out, as is any smaller repulsion."}, "checks_against_measurements": ["This model missed our pass mark against published processes (70% of each outcome right, and temperatures within 50 K, better than guessing their median and 75% in order). So did an earlier version, whose cases guided its changes. It ran at its own doses, on flat faces, and is fitted to no case, but wasn't built blind to any. Growth counted, self-limited or not, at any temperature that the paper tried, unless one foreign solid stayed favoured. The figures are rev-vdW-DF2's. Its new cases are too few for a pass. Of 6 processes that grew the metal, it grew it in 3, but all of those are just old cases with one more dose. In 6 that grew an oxide or a nitride, it grew no metal, but nothing else either. For 7 precursors, its temperatures of decomposition were a mean 219 K from the published ones (42% of the absolute temperature; +162 K with its sign), or 120 K (23%; +40 K) if their carbon can become graphite, against 85 K for guessing their median. Many of the published ones are only upper bounds, and one is disputed. On the old cases, which are no test of the changes, it grew the metal in 19 of the 24 that did (RPBE in 4, and rev-vdW-DF2 in 2 if every adsorbate crowds every other), and wrongly in 3 of the 11 that didn't. It was off by 78 K (16%; +58 K) in 18 lowest reported temperatures of growth, against 47 K for guessing, and by 267 K (50%; +255 K) in 8 of decomposition, or 126 K (24%; +37 K) with graphite, against 86 K. Temperatures outside 50 to 650 °C count as those ends, and without graphite 9 of the 15 precursors didn't decompose below 650 °C. Most of the processes that grew the metal burn the ligands of Ru, Rh or Ir, and none confirms the model's growth from a chloride, or of a silicide or an aluminide.", "Against the tabulated enthalpies of 26 whole reactions of 12 precursors (halides, carbonyls and RuO₄), for each molecule of precursor, the mean absolute error was 1.57 eV (47% of the mean size) in rev-vdW-DF2, 1.59 (47%) in r²SCAN+rVV10, 1.94 (57%) in optB88-vdW and 1.76 (52%) in RPBE. Every one was too far uphill in every method, so the methods' spread doesn't show this error. VASP repeated three of them in all but RPBE, and was a further 0.05 to 0.36 eV uphill (2% to 13% of the error). In rev-vdW-DF2, 93 differences between them of over 0.3 eV (5.1 on average) were 15% off, and 95% had the right sign. So rev-vdW-DF2 missed our pass mark (0.5 eV and 15%). For 3 that burn two precursors' ligands, the mean absolute error was 5.53 eV (8.9% of the mean size) in rev-vdW-DF2, 4.46 (7.1%) in r²SCAN+rVV10, 5.67 (9.1%) in optB88-vdW and 4.88 (7.8%) in RPBE. So rev-vdW-DF2 missed our pass mark (the same).", "Against 15 barriers of small molecules on Ru, Rh, Ir and NiAl, derived from measurements (three are those of functionals that match molecular beams, one of them RPBE), the mean absolute error was 0.41 eV (46% of the mean size) in rev-vdW-DF2, 0.50 (55%) in r²SCAN+rVV10, 0.35 (39%) in optB88-vdW and 0.16 (18%) in RPBE. On average rev-vdW-DF2 put the 7 from the gas 0.56 eV (77%) too low, the 5 splittings on the surface 0.29 eV (31%) too low and the 3 recombinations 0.28 eV (22%) too high. In rev-vdW-DF2, 29 differences between them of over 0.2 eV (0.87 on average) were 58% off, and 86% had the right sign. So rev-vdW-DF2 missed our pass mark (0.2 eV and 25%, with differences under 50% off and 85% right in sign). RPBE met it. Trends between faces are barely tested. No measured case had a halogen, a precursor or a large ligand, or was on Mo or a silicide.", "Against 9 binding energies of H, O and small molecules on Ru, Rh and Ir, derived from measurements, the mean absolute error was 0.33 eV (29% of the mean size) in rev-vdW-DF2, 0.49 (43%) in r²SCAN+rVV10, 0.33 (29%) in optB88-vdW and 0.29 (25%) in RPBE. In rev-vdW-DF2, all of them were too strong. RPBE's error is mostly that of NH₃ and two alkanes, which it binds too weakly or not at all. In rev-vdW-DF2, 7 differences between them of over 0.2 eV (0.61 on average) were 25% off, and 100% had the right sign. So rev-vdW-DF2 missed our pass mark (0.2 eV and 25%, with differences under 50% off and 85% right in sign). Trends between faces are barely tested. No measured case had a halogen, a precursor or a large ligand, or was on Mo or a compound."], "this_network": {"fragments": 101, "steps": {"with a saddle": 132, "with no saddle on their lowest proposed path": 1, "with an estimated top": 3, "dropped, since a fragment of theirs falls apart by itself": 3, "left out for want of a value": 1}, "layers": 17, "left_out": ["AlI* + H* → Al* + HI*"]}, "how_steps_are_given": "Each functional's list is the reaction energy and the barrier (electronic, in eV), and log10 of the rate constant per second at 200, 300 and 400 °C. All are for the bare face, and count from reactants that lie apart, so crowding changes them. A rate is the constant times each reactant's coverage, and a landing's is for one site at its dose's pressure. The bonds and the prefactor are rev-vdW-DF2's, and the prefactor goes with the electronic barrier at 300 °C. The lists of fastest steps rank only scissions, chosen transfers and desorption, and not additions or most other reverse steps, which may be faster.", "cycle": {"simulation": "rev-vdW-DF2's at 150 °C", "outcome": "self-limited growth, off the film's composition, with solid C favoured", "its last cycle's balance for each Cu atom, to two figures, without traces but with side reactions, which an endless supply of gas can make huge": "0.022 Cu2Al3(s) + 0.13 CuAl2(s) + Cu(hfac)(vtms)(g) + 0.38 [AlI3]2(g) + 0.13 H2(g) → 0.017 Cu9Al4(s) + CuAl(s) + Al(hfac)I2(g) + 0.05 AlHI2(g) + 0.058 AlI3(g) + vtms(g)", "doubt": "For its gases to leave at 150 °C, the model's crowding has to weaken their binding: Al(hfac)I2's by at least 1.3 eV. On a real face they may stay, or react in another way.", "route": "A closed route for one unit of film, which doesn't run at any useful rate. It's pieced together from the commonest steps in any of that simulation's cycles, with a preference for taking up a co-reactant and for ordinary by-products.", "net": {"reaction": "Cu(hfac)(vtms)(g) + 3/2 [AlI3]2(g) + 7/2 H2(g) → CuAl2(s) + Al(hfac)I2(g) + vtms(g) + 7 HI(g)", "electronic energy, and free energy at 200, 300 and 400 °C with each gas at 1 bar, in eV": {"rev-vdW-DF2": [5.48, 3.0, 2.53, 2.08], "r²SCAN+rVV10": [5.86, 3.38, 2.91, 2.46], "optB88-vdW": [6.02, 3.53, 3.07, 2.62], "RPBE": [5.05, 2.57, 2.1, 1.65]}, "agreement": "The functionals agree on the sign at 300 °C, where they differ by up to 0.97 eV, or 37% of its mean size.", "by_other_methods": {"about": "Enthalpy at 298 K, partly from measurement. The gases and the solid's free atoms are in each method, in Gaussians, with rev-vdW-DF2's vibrations. The atoms condense by their elements' measured enthalpies of sublimation (CRC Handbook, 2000), and a compound forms from its elements in rev-vdW-DF2. It has no spin–orbit coupling, whose lowering of a heavy atom would put deposition further downhill. No rate or simulation uses it. Against the tabulated enthalpies of 12 reductions of gaseous halides and oxides by H₂, the mean absolute error was 0.46 eV (20% of the mean size) in ωB97M-V, 0.55 (23%) in ωB97M(2) and 0.35 (15%) in CCSD(T). So ωB97M-V missed our pass mark (0.5 eV and 15%). On the 26 reactions by which the slabs' methods were checked, the mean absolute error was 0.72 eV (21% of the mean size) in ωB97M-V, 0.85 (25%) in ωB97M(2) and 0.32 (9.4%) in CCSD(T). On the 3 that burn ligands, the mean absolute error was 1.68 eV (2.7% of the mean size) in ωB97M-V, 1.68 (2.7%) in ωB97M(2) and 0.32 (2.1%) in CCSD(T) (on the 1 that gave a value). No scored case had Rh or Ir.", "enthalpy_at_25_°C_eV": {"CCSD(T)": 6.09, "ωB97M-V": 5.6, "ωB97M(2)": 6.17}}}, "doses": [{"dose": "Cu(hfac)(vtms)", "sum": "2 CuAl2(s) + Cu(hfac)(vtms)(g) + I* → 3 CuAl(s) + Al(hfac)I* + vtms(g)", "steps": [{"step": "Cu(hfac)(vtms)(g) → Cu(hfac)(vtms)*", "rev-vdW-DF2": [-3.35, 0.0, 3.6, 3.6, 3.5], "r²SCAN+rVV10": [-3.55, 0.0, 3.6, 3.6, 3.5], "optB88-vdW": [-3.68, 0.0, 3.6, 3.6, 3.5], "RPBE": [-1.24, 0.0, 3.6, 3.6, 3.5]}, {"step": "Cu(hfac)(vtms)* → Cu(vtms)* + hfac*, with no saddle by assumption", "note": "Many starts of Cu(hfac)(vtms)* fell apart as they relaxed on the learned potential PET-MAD, so the simulation lets it split and rejoin with no saddle, beside any path that has one. DFT didn't test that.", "reaction_energy_eV": {"rev-vdW-DF2": -1.07, "r²SCAN+rVV10": -1.0, "optB88-vdW": -1.06, "RPBE": -1.0}}, {"step": "Cu(vtms)* → Cu* + vtms*", "rev-vdW-DF2": [-0.2, 0.31, 8.6, 9.1, 9.5], "r²SCAN+rVV10": [-0.37, 0.39, 7.8, 8.5, 8.9], "optB88-vdW": [-0.3, 0.18, 10.0, 10.3, 10.5], "RPBE": [-0.02, 0.56, 6.0, 6.9, 7.6], "bonds_at_the_saddle": "Cu–C 2.76 Å", "log10_prefactor": 11.9}, {"step": "vtms* → vtms(g)", "rev-vdW-DF2": [1.48, 1.48, 2.8, 5.5, 7.3], "r²SCAN+rVV10": [1.71, 1.71, 0.4, 3.5, 5.6], "optB88-vdW": [1.58, 1.58, 1.7, 4.6, 6.5], "RPBE": [0.54, 0.54, 12.9, 13.1, 13.1], "log10_prefactor": 18.5}, {"step": "Cu* → Cu(s)", "reaction_energy_eV": {"rev-vdW-DF2": -0.4, "r²SCAN+rVV10": -0.4, "optB88-vdW": -0.36, "RPBE": -0.32}}, {"step": "CuAl2(s) → CuAl(s) + Al*", "times": "2", "reaction_energy_eV": {"rev-vdW-DF2": 0.12, "r²SCAN+rVV10": 0.16, "optB88-vdW": 0.06, "RPBE": 0.08}}, {"step": "Al* + hfac* → Al(hfac)*", "rev-vdW-DF2": [0.67, 0.75, 4.9, 6.4, 7.5], "r²SCAN+rVV10": [0.45, 0.75, 4.9, 6.4, 7.5], "optB88-vdW": [0.78, 0.83, 4.1, 5.7, 6.9], "RPBE": [0.7, 0.77, 4.8, 6.3, 7.3], "bonds_at_the_saddle": "Al–O 2.70 Å", "log10_prefactor": 13.0}, {"step": "Al(hfac)* + I* → Al(hfac)I*", "rev-vdW-DF2": [-0.62, 0.02, 11.9, 12.0, 12.0], "r²SCAN+rVV10": [-0.48, 0.34, 8.6, 9.2, 9.6], "optB88-vdW": [-0.8, 0.0, 13.0, 12.8, 12.7], "RPBE": [-0.64, 0.0, 12.4, 12.4, 12.3], "bonds_at_the_saddle": "Al–I 3.01 Å", "log10_prefactor": 12.2}, {"step": "Cu(s) + Al* → CuAl(s)", "reaction_energy_eV": {"rev-vdW-DF2": -0.51, "r²SCAN+rVV10": -0.64, "optB88-vdW": -0.46, "RPBE": -0.46}}]}, {"dose": "AlI3", "sum": "3 CuAl(s) + Al(hfac)I* + 3/2 [AlI3]2(g) → 3 CuAl2(s) + Al(hfac)I2(g) + 8 I*", "steps": [{"step": "[AlI3]2(g) → 2 AlI3*", "times": "3/2", "rev-vdW-DF2": [-3.35, 0.0, 3.1, 1.4, 0.2], "r²SCAN+rVV10": [-3.14, 0.0, 4.0, 2.5, 1.1], "optB88-vdW": [-3.52, 0.0, 3.4, 1.7, 0.4], "RPBE": [-1.96, 0.0, -0.9, -1.9, -2.6]}, {"step": "AlI3* → AlI2* + I*", "times": "3", "note": "Its lowest proposed path had no saddle. Any further barrier is the height of a pose on that path over the lowest one.", "rev-vdW-DF2": [-0.12, 0.1, 12.6, 12.8, 13.0], "r²SCAN+rVV10": [-0.27, 0.19, 11.6, 12.1, 12.4], "optB88-vdW": [-0.1, 0.13, 12.2, 12.5, 12.8], "RPBE": [-0.01, 0.25, 10.9, 11.5, 11.9], "log10_prefactor": 13.7}, {"step": "AlI2* → AlI* + I*", "times": "3", "rev-vdW-DF2": [0.15, 0.27, 9.8, 10.3, 10.6], "r²SCAN+rVV10": [0.1, 0.38, 8.6, 9.3, 9.8], "optB88-vdW": [0.28, 0.34, 9.1, 9.7, 10.2], "RPBE": [0.18, 0.3, 9.5, 10.1, 10.4], "bonds_at_the_saddle": "Al–I 3.37 Å", "log10_prefactor": 12.7}, {"step": "AlI* → Al* + I*", "times": "3", "rev-vdW-DF2": [-0.23, 0.07, 11.4, 11.5, 11.6], "r²SCAN+rVV10": [-0.36, 0.15, 10.5, 10.8, 11.0], "optB88-vdW": [-0.2, 0.05, 11.6, 11.7, 11.8], "RPBE": [-0.2, 0.09, 11.2, 11.4, 11.5], "bonds_at_the_saddle": "Al–I 3.58 Å", "log10_prefactor": 12.1}, {"step": "Al(hfac)I* + I* → Al(hfac)I2*", "rev-vdW-DF2": [0.19, 0.19, 10.6, 10.9, 11.2], "r²SCAN+rVV10": [0.28, 0.28, 10.1, 10.6, 10.9], "optB88-vdW": [0.2, 0.2, 10.3, 10.7, 11.0], "RPBE": [0.14, 0.14, 11.5, 11.9, 12.0], "bonds_at_the_saddle": "Al–I 4.37 Å", "log10_prefactor": 12.6}, {"step": "Al(hfac)I2* → Al(hfac)I2(g)", "rev-vdW-DF2": [3.0, 3.0, -12.5, -7.0, -3.2], "r²SCAN+rVV10": [3.09, 3.09, -13.6, -7.9, -3.9], "optB88-vdW": [3.25, 3.25, -15.2, -9.3, -5.1], "RPBE": [1.04, 1.04, 8.3, 10.2, 11.4], "log10_prefactor": 19.3}, {"step": "CuAl(s) + Al* → CuAl2(s)", "times": "3", "reaction_energy_eV": {"rev-vdW-DF2": -0.12, "r²SCAN+rVV10": -0.16, "optB88-vdW": -0.06, "RPBE": -0.08}}]}, {"dose": "H2", "sum": "7/2 H2(g) + 7 I* → 7 HI(g)", "steps": [{"step": "H2(g) → H2*", "times": "7/2", "rev-vdW-DF2": [-0.05, 0.0, 5.8, 5.7, 5.7], "r²SCAN+rVV10": [-0.05, 0.0, 5.8, 5.7, 5.7], "optB88-vdW": [-0.06, 0.0, 5.8, 5.7, 5.7], "RPBE": [0.01, 0.01, 5.8, 5.7, 5.7]}, {"step": "H2* → 2 H*", "times": "7/2", "rev-vdW-DF2": [-0.13, 0.63, 3.9, 4.9, 5.5], "r²SCAN+rVV10": [-0.1, 0.56, 4.7, 5.5, 6.0], "optB88-vdW": [-0.22, 0.68, 3.5, 4.5, 5.2], "RPBE": [-0.07, 0.73, 2.8, 4.0, 4.7], "bonds_at_the_saddle": "H–H 1.10 Å", "log10_prefactor": 10.4}, {"step": "H* + I* → HI*", "times": "7", "rev-vdW-DF2": [1.47, 1.53, -2.6, 0.1, 2.0], "r²SCAN+rVV10": [1.65, 1.68, -4.3, -1.3, 0.9], "optB88-vdW": [1.53, 1.6, -3.4, -0.5, 1.5], "RPBE": [1.38, 1.52, -2.6, 0.1, 2.1], "bonds_at_the_saddle": "I–H 1.79 Å", "log10_prefactor": 13.5}, {"step": "HI* → HI(g)", "times": "7", "rev-vdW-DF2": [0.33, 0.33, 11.4, 11.9, 12.2], "r²SCAN+rVV10": [0.31, 0.31, 11.7, 12.1, 12.4], "optB88-vdW": [0.36, 0.36, 11.1, 11.6, 12.0], "RPBE": [0.0, 0.0, 13.0, 13.1, 13.1], "log10_prefactor": 14.8}]}]}, "competing_reactions": {"fastest_steps_of_each_reactant_and_ligand": {"Cu(hfac)(vtms)*": [{"step": "Cu(hfac)(vtms)* → Cu(vtms)* + hfac*, with no saddle by assumption", "values": "as above"}, {"step": "Cu(hfac)(vtms)* → Cu(vtms)* + hfac*", "rev-vdW-DF2": [-1.07, 0.12, 11.5, 11.7, 11.9], "r²SCAN+rVV10": [-1.0, 0.23, 10.3, 10.7, 11.1], "optB88-vdW": [-1.06, 0.09, 11.9, 12.0, 12.2], "RPBE": [-1.0, 0.09, 11.9, 12.0, 12.1], "bonds_at_the_saddle": "Cu–O 2.53 Å", "log10_prefactor": 12.8}, {"step": "Cu(hfac)(vtms)* + H* → Cu(vtms)* + Hhfac*", "note": "Its top isn't a converged saddle, but is held where a learned potential's was.", "rev-vdW-DF2": [-0.47, 0.81, 4.8, 6.2, 7.2], "r²SCAN+rVV10": [-0.58, 0.81, 4.8, 6.2, 7.2], "optB88-vdW": [-0.3, 0.98, 3.0, 4.8, 6.0], "RPBE": [-0.43, 0.98, 3.0, 4.8, 6.0], "log10_prefactor": 13.3}, {"step": "Cu(hfac)(vtms)* → Cu(hfac)(vtms)(g)", "rev-vdW-DF2": [3.35, 3.35, -16.0, -9.8, -5.5], "r²SCAN+rVV10": [3.55, 3.55, -18.1, -11.6, -7.0], "optB88-vdW": [3.68, 3.68, -19.5, -12.7, -8.0], "RPBE": [1.24, 1.24, 6.6, 8.8, 10.3], "log10_prefactor": 19.7}], "AlI3*": [{"step": "AlI3* → AlI2* + I*", "values": "as above"}, {"step": "AlI3* → AlI3(g)", "rev-vdW-DF2": [2.18, 2.18, -5.3, -1.5, 1.2], "r²SCAN+rVV10": [2.13, 2.13, -4.9, -1.1, 1.5], "optB88-vdW": [2.28, 2.28, -6.4, -2.3, 0.4], "RPBE": [1.3, 1.3, 4.1, 6.3, 7.8], "log10_prefactor": 17.7}], "H2*": [{"step": "H2* → H2(g)", "rev-vdW-DF2": [0.05, 0.05, 11.3, 11.2, 11.2], "r²SCAN+rVV10": [0.05, 0.05, 11.3, 11.3, 11.2], "optB88-vdW": [0.06, 0.06, 11.2, 11.1, 11.1], "RPBE": [-0.01, 0.0, 12.0, 11.8, 11.6], "log10_prefactor": 11.7}, {"step": "H2* → 2 H*", "values": "as above"}], "vtms*": [{"step": "vtms* → vtms(g)", "values": "as above"}, {"step": "vtms* → Si(CH3)3* + CH2CH*", "rev-vdW-DF2": [-0.05, 1.16, 0.1, 2.2, 3.7], "r²SCAN+rVV10": [0.11, 1.3, -1.4, 1.0, 2.7], "optB88-vdW": [-0.07, 1.2, -0.3, 1.9, 3.4], "RPBE": [-0.09, 1.34, -1.7, 0.7, 2.4], "bonds_at_the_saddle": "C–Si 2.60 Å", "log10_prefactor": 12.5}, {"step": "vtms* → Si(CH3)2(CHCH2)* + CH3*", "rev-vdW-DF2": [0.14, 1.68, -4.9, -1.9, 0.3], "r²SCAN+rVV10": [0.3, 1.94, -7.7, -4.2, -1.7], "optB88-vdW": [0.1, 1.69, -5.1, -2.0, 0.2], "RPBE": [0.2, 1.74, -5.6, -2.4, -0.2], "bonds_at_the_saddle": "Si–C 2.76 Å", "log10_prefactor": 12.9}], "hfac*": [{"step": "hfac* → CF3CCHC(CF3)O* + O*", "rev-vdW-DF2": [-1.23, 0.22, 10.9, 11.3, 11.6], "r²SCAN+rVV10": [-1.44, 0.23, 10.7, 11.1, 11.5], "optB88-vdW": [-1.3, 0.18, 11.3, 11.6, 11.9], "RPBE": [-1.35, 0.21, 11.0, 11.4, 11.6], "bonds_at_the_saddle": "C–O 1.89 Å", "log10_prefactor": 13.2}, {"step": "hfac* → CF2C(O)CHC(CF3)O* + F*", "rev-vdW-DF2": [-1.74, 0.4, 9.0, 9.8, 10.4], "r²SCAN+rVV10": [-1.78, 0.28, 10.4, 10.9, 11.3], "optB88-vdW": [-1.8, 0.46, 8.4, 9.3, 10.0], "RPBE": [-1.77, 0.38, 9.3, 10.0, 10.6], "bonds_at_the_saddle": "C–F 1.66 Å", "log10_prefactor": 13.3}, {"step": "hfac* → CF3C(O)CC(CF3)O* + H*", "rev-vdW-DF2": [0.95, 2.13, -8.1, -4.3, -1.7], "r²SCAN+rVV10": [0.96, 2.1, -7.8, -4.1, -1.5], "optB88-vdW": [0.93, 2.2, -8.9, -5.0, -2.3], "RPBE": [0.8, 2.04, -7.2, -3.6, -1.1], "bonds_at_the_saddle": "C–H 1.75 Å", "log10_prefactor": 14.4}]}, "the_precursor_alone": {"about": "One dose and purge of the precursor on the clean face at 400 °C, in rev-vdW-DF2's simulation.", "gases_given_off_less_taken_up_per_nm2": {"Cu(hfac)(vtms)(g)": -1.3, "vtms(g)": 1.3, "H2(g)": 0.068, "C2H2(g)": 0.0089}, "left_on_each_nm2": {"F*": 7.2, "Al*": 3.2, "O*": 2.4, "CCCHCC*": 1.0, "CCCCC*": 0.16, "Al(hfac)*": 0.077}, "one_of_its_routes": "CuAl2(s) + Cu(hfac)(vtms)(g) → 2 CuAl(s) + vtms(g) + CCCHCC* + 6 F* + 2 O*", "steps": [{"step": "Cu(hfac)(vtms)(g) → Cu(hfac)(vtms)*", "values": "as above"}, {"step": "Cu(hfac)(vtms)* → Cu(vtms)* + hfac*, with no saddle by assumption", "values": "as above"}, {"step": "hfac* → CF3CCHC(CF3)O* + O*", "values": "as above"}, {"step": "CF3CCHC(CF3)O* → CF3CCHC(CF2)O* + F*", "rev-vdW-DF2": [-1.98, 0.35, 9.9, 10.5, 10.9], "r²SCAN+rVV10": [-1.88, 0.46, 8.7, 9.5, 10.1], "optB88-vdW": [-2.04, 0.4, 9.4, 10.1, 10.6], "RPBE": [-1.84, 0.37, 9.7, 10.3, 10.8], "bonds_at_the_saddle": "C–F 1.59 Å", "log10_prefactor": 13.6}, {"step": "CF3CCHC(CF2)O* → CF2CCHC(CF2)O* + F*", "rev-vdW-DF2": [-1.28, 0.3, 9.0, 9.6, 10.0], "r²SCAN+rVV10": [-1.03, 0.32, 8.8, 9.4, 9.9], "optB88-vdW": [-1.44, 0.28, 9.3, 9.8, 10.2], "RPBE": [-1.37, 0.33, 8.8, 9.4, 9.8], "bonds_at_the_saddle": "C–F 1.58 Å", "log10_prefactor": 12.3}, {"step": "CF2CCHC(CF2)O* → CFCCHC(CF2)O* + F*", "rev-vdW-DF2": [-1.93, 0.13, 11.1, 11.4, 11.5], "r²SCAN+rVV10": [-2.09, 0.16, 10.9, 11.1, 11.3], "optB88-vdW": [-2.04, 0.12, 11.2, 11.4, 11.6], "RPBE": [-1.94, 0.17, 10.7, 11.0, 11.3], "bonds_at_the_saddle": "C–F 1.56 Å", "log10_prefactor": 12.5}, {"step": "Cu(vtms)* → Cu* + vtms*", "values": "as above"}, {"step": "CFCCHC(CF2)O* → CF2CCHCCF* + O*", "rev-vdW-DF2": [-1.12, 1.16, 2.0, 4.1, 5.6], "r²SCAN+rVV10": [-1.19, 1.08, 2.9, 4.8, 6.2], "optB88-vdW": [-1.22, 1.09, 2.9, 4.8, 6.2], "RPBE": [-1.14, 1.11, 2.6, 4.6, 6.0], "bonds_at_the_saddle": "O–C 1.96 Å", "log10_prefactor": 14.4}, {"step": "vtms* → vtms(g)", "values": "as above"}, {"step": "CF2CCHCCF* → CCCHCCF2* + F*", "rev-vdW-DF2": [-1.98, 0.06, 11.7, 11.8, 11.9], "r²SCAN+rVV10": [-2.16, 0.0, 12.8, 12.7, 12.6], "optB88-vdW": [-2.02, 0.09, 11.4, 11.6, 11.7], "RPBE": [-1.79, 0.21, 10.1, 10.5, 10.7], "bonds_at_the_saddle": "F–C 1.41 Å", "log10_prefactor": 12.4}, {"step": "CCCHCCF2* → CCCHCCF* + F*", "rev-vdW-DF2": [-1.9, 0.27, 10.0, 10.5, 10.8], "r²SCAN+rVV10": [-1.97, 0.33, 9.4, 10.0, 10.4], "optB88-vdW": [-2.08, 0.25, 10.3, 10.7, 11.0], "RPBE": [-2.2, 0.32, 9.6, 10.1, 10.5], "bonds_at_the_saddle": "C–F 1.62 Å", "log10_prefactor": 12.9}, {"step": "CCCHCCF* → CCCHCC* + F*", "rev-vdW-DF2": [-1.38, 0.4, 9.0, 9.6, 10.1], "r²SCAN+rVV10": [-1.46, 0.5, 8.0, 8.8, 9.4], "optB88-vdW": [-1.45, 0.41, 8.8, 9.6, 10.1], "RPBE": [-1.42, 0.46, 8.3, 9.1, 9.7], "bonds_at_the_saddle": "C–F 1.57 Å", "log10_prefactor": 13.2}, {"step": "Cu* → Cu(s)", "values": "as above"}, {"step": "CuAl2(s) → CuAl(s) + Al*", "values": "as above"}, {"step": "Cu(s) + Al* → CuAl(s)", "values": "as above"}]}, "by_thermodynamics": {"about": "Each reactant's most favourable overall reaction by itself or with the film, whatever its rate, among the calculated solids and this network's gases, by rev-vdW-DF2's free energy at 300 °C.", "Cu(hfac)(vtms)": {"reaction": "49/3 CuAl2(s) + Cu(hfac)(vtms)(g) → 2/3 Al2O3(s) + 3 Al4C3(s) + 2 AlF3(s) + 52/3 CuAl(s) + SiC(s) + 13/2 H2(g)", "electronic energy, and free energy at 200, 300 and 400 °C with each gas at 1 bar, in eV": {"rev-vdW-DF2": [-26.06, -28.66, -28.89, -29.12], "r²SCAN+rVV10": [-29.19, -31.79, -32.02, -32.25], "optB88-vdW": [-29.01, -31.61, -31.84, -32.07], "RPBE": [-19.35, -21.95, -22.18, -22.41]}, "agreement": "The functionals agree on the sign at 300 °C, where they differ by up to 9.84 eV, or 34% of its mean size."}, "AlI3": "none", "H2": "none"}, "decomposition_in_the_gas": {"method": "Single points in Gaussian bases in our DFT code, on PBE0-D3(BJ) structures, for the single steps that a search with the learned potential OrbMol-v2 found likeliest. Saddles have transition-state theory's rates, and bonds that break without one a ceiling, from rejoining at every collision. The rates are for 10 Pa of the vapour in 100 Pa of N2, and are forward ones alone, so less is lost where the products rejoin. Surfaces, chains and routes of several steps aren't counted, and can be far faster. Against 5 measured rates of silanes' and aluminium alkyls' eliminations at high pressure, the rates were off by a mean factor of 18.1 in ωB97M-V, 19.8 in PBE0-D3(BJ) and 86.0 in r²SCAN-D4. As free-energy barriers, in ωB97M-V, 8 differences between them of over 0.2 eV (0.68 on average) were 29% off, and 100% had the right sign. So ωB97M-V missed our pass mark (tenfold, with differences under 50% off and 85% right in sign). No transition metal's rate was checked, nor the slowing at low pressure. These rates aren't in the simulation.", "Cu(hfac)(vtms)": {"fastest_at_400_°C": "Cu(hfac)(vtms) → Cu(hfac) + vtms", "log10 of a ceiling on the calculated channels' forward rate per second at 200, 300 and 400 °C": {"ωB97M-V": [1.1, 4.4, 6.4], "PBE0-D3(BJ)": [-0.4, 3.1, 5.6], "r²SCAN-D4": [-4.1, 0.1, 3.0], "ωB97M(2)": [-2.0, 1.8, 4.5], "CCSD(T)": [-1.2, 2.4, 5.0]}}, "AlI3": {"fastest_at_400_°C": "AlI3 → AlI2 + I", "log10 of a ceiling on the calculated channels' forward rate per second at 200, 300 and 400 °C": {"ωB97M-V": [-21.0, -15.3, -11.3], "PBE0-D3(BJ)": [-20.9, -15.2, -11.2], "r²SCAN-D4": [-20.4, -14.8, -10.9], "ωB97M(2)": [-22.0, -16.1, -12.0], "CCSD(T)": [-21.9, -16.1, -12.0]}, "notes_on_the_results": {"doubts": ["The splitting of Al2I6 isn't counted as decomposition. In ωB97M-V, 14.1% of the formula units in 10 Pa are single AlI3 at 100 °C, and 100% at 400 °C. The total lacks their reactions with each other, and the oligomers' own channels."]}}, "H2": {"fastest_at_400_°C": "H2 → 2 H", "log10 of a ceiling on the calculated channels' forward rate per second at 200, 300 and 400 °C": {"ωB97M-V": [-39.8, -31.6, -25.8], "PBE0-D3(BJ)": [-38.0, -30.1, -24.5], "r²SCAN-D4": [-39.4, -31.3, -25.6], "ωB97M(2)": [-39.8, -31.6, -25.8], "CCSD(T)": [-40.2, -31.9, -26.1]}}}}, "simulated_growth": {"about": "Simulated every 25 °C. Growth is the metal's atoms a nm² in the last cycle, and counts from 0.15. It's unlimited, as in chemical vapour deposition, if it's over 30 or if a dose of the precursor by itself still deposits over a quarter as much after 200 to 1,900 s of it, on the shared steps, which lack any traps or routes that this cycle's add. That deposit may then still be changing, by tenfold or more. What one reactant deposits otherwise is named at about that share, and etching is a net loss of the metal. Such rates assume an endless supply of gas. Self-limited growth needn't be saturated, since the cycle may clear the residues that stop a reactant by itself. A window is where growth is self-limited, the metal's share of the deposit is within 9 at.% of the film's, the precursor doesn't go on depositing with its residues, and no foreign solid is named. One is named only if it's favoured at the end of every dose (in unlimited growth, of the precursor's), among the elements and the incomplete set of compounds, nearly all binary, that were calculated. The face also has to hold over one atom a nm² of each of its foreign elements, even if only in whole ligands, so a solid may be favoured within a window too. Of several, the one that gains most for each of its atoms is named, though another may be more stable. All four functionals put every checked deposition from a halide, a carbonyl or RuO4 too far uphill, by about half of its enthalpy's mean size, so a lack of growth, or etching, may be false even where they agree.", "doubt": "The precursor's carbon has no sink in the model's main runs, so any that stays shuts the face, and limits the growth by assumption. A lack of deposition by the precursor alone, or a window's upper end, is therefore no sign that it's stable. In the other limit, if its carbon can also become graphite with no barrier, which may be too easy, the precursor alone still stops up to 650 °C in rev-vdW-DF2. Other residues, or fragments that don't reach bare C, can still shut the face, so that is no sign of stability either. Up to 400 °C the film is etched as CuI in only some functionals (350 to 400 °C in RPBE), so that may be their error. At 350 °C that gas's vapour pressure is about 1e-5 Pa in rev-vdW-DF2, 1e-9 Pa in r²SCAN+rVV10, 1e-6 Pa in optB88-vdW and 1e2 Pa in RPBE. Near or below the simulated amounts of Cu* and F*, DFT's layers rebuild the face or react, so their saturation is unsure, and a real face may go on reacting.", "rev-vdW-DF2": {"outcomes": {"50 °C": "no growth of CuAl2, with solid Al2O3 favoured", "75 to 125 °C": "no growth of CuAl2, with solid C favoured", "150 °C": "self-limited growth, off the film's composition, with solid C favoured", "175 to 350 °C": "no growth of CuAl2, with solid Al2O3 favoured", "375 to 450 °C": "no growth of CuAl2", "475 to 525 °C": "etching", "550 to 650 °C": "etching; a dose converts or removes nearly all of the main solid within reach, so the amounts may depend on that assumed depth"}, "°C": [100, 150, 200, 250, 300, 350, 400], "Cu in a cycle": [0, 0.51, 0, 0, -0.013, 0, 0], "Al in a cycle": [0, 0.39, -0.013, -0.011, -0.032, -0.046, 0], "Cu from the precursor alone, with no sink for its carbon": [0, 0, 0, 0, 0, 0, 0], "Cu from the precursor alone, if its residues can form solids, and its carbon graphite, with no barrier": [0, 0, 0, 0, 0, 0, 0], "still_changing_in_the_last_cycle": "150, 225, 300 to 375 and 450 °C", "where_the_film_loses_almost_only_Al,_which_can't_last": "200 °C", "earlier_cycles_that_did_grow_where_the_last_doesn't,_if_ten_or_more": {"175 °C": 13}, "C left in broken ligands by its first dose": [7.3, 7.3, 5.8, 5.8, 6.0, 6.4, 5.9], "at_125_°C_where_the_cycles_give_no_growth": {"left_on_each_nm2": {"F*": 7.9, "I*": 5.5, "O*": 3.0, "Al*": 2.1}}}, "r²SCAN+rVV10": {"outcomes": {"50 °C": "no growth of CuAl2, with solid Al2O3 favoured", "75 to 100 °C": "no growth of CuAl2, with solid C favoured", "125 to 150 °C": "no growth of CuAl2, with solid Al2O3 favoured", "175 °C": "no growth of CuAl2, with solid C favoured", "200 to 650 °C": "no growth of CuAl2, with solid Al2O3 favoured"}, "°C": [100, 150, 200, 250, 300, 350, 400], "Cu in a cycle": [0, 0, 0, 0.007, 0.0067, 0, 0], "Al in a cycle": [0, 0, 0, 0, 0, -0.046, 0], "Cu from the precursor alone, with no sink for its carbon": [0, 0, 0, 0, 0, 0, 0], "Cu from the precursor alone, if its residues can form solids, and its carbon graphite, with no barrier": [0, 0, 0, 0, 0, 0, 0], "still_changing_in_the_last_cycle": "200, 375 and 525 to 575 °C", "where_the_film_loses_almost_only_Al,_which_can't_last": "350 °C", "C left in broken ligands by its first dose": [7.5, 5.8, 5.8, 5.9, 6.2, 6.1, 6.0], "at_400_°C_where_the_cycles_give_no_growth": {"left_on_each_nm2": {"F*": 9.7, "I*": 5.2, "O*": 3.7, "Cu*": 0.84}, "most_limiting_step": "None was confirmed. Making H* + I* → HI* ten times faster both ways raises the growth a few cycles later from 0.00058 to 0.017, the most of 3 tried that pile up no residue, but that gain fades. Over the last 20 of 200 more cycles the mean growth is 0.0017 with that haste, and 0.0017 without. No other step was followed so long."}}, "optB88-vdW": {"outcomes": {"50 °C": "no growth of CuAl2, with solid Al2O3 favoured", "75 to 150 °C": "no growth of CuAl2, with solid C favoured", "175 to 300 °C": "no growth of CuAl2, with solid Al2O3 favoured", "325 to 450 °C": "no growth of CuAl2", "475 to 500 °C": "etching", "525 to 650 °C": "etching; a dose converts or removes nearly all of the main solid within reach, so the amounts may depend on that assumed depth"}, "°C": [100, 150, 200, 250, 300, 350, 400], "Cu in a cycle": [0, 0, 0, -0.011, -0.0081, 0, 0], "Al in a cycle": [0, 0, -0.0079, -0.034, -0.056, 0, -0.0085], "Cu from the precursor alone, with no sink for its carbon": [0, 0, 0, 0, 0, 0, 0], "Cu from the precursor alone, if its residues can form solids, and its carbon graphite, with no barrier": [0, 0, 0, 0, 0, 0, 0], "still_changing_in_the_last_cycle": "150 and 225 to 325 °C", "earlier_cycles_that_did_grow_where_the_last_doesn't,_if_ten_or_more": {"150 °C": 23, "175 °C": 21, "200 °C": 13}, "C left in broken ligands by its first dose": [7.3, 5.8, 5.8, 5.9, 6.3, 6.1, 5.9], "at_400_°C_where_the_cycles_give_no_growth": {"left_on_each_nm2": {"F*": 9.7, "Cu*": 9.1, "I*": 5.2, "O*": 3.6}}}, "RPBE": {"outcomes": {"50 to 300 °C": "no growth of CuAl2, with solid C favoured", "325 °C": "no growth of CuAl2, with solid AlF3 favoured", "350 °C": "etching, with solid AlF3 favoured", "375 to 650 °C": "etching; a dose converts or removes nearly all of the main solid within reach, so the amounts may depend on that assumed depth"}, "°C": [100, 150, 200, 250, 300, 350, 400], "Cu in a cycle": [0, 0, -0.025, -0.02, -0.028, -0.49, -5.0], "Al in a cycle": [0, -0.0094, -0.052, -0.056, -0.055, -0.97, -10], "Cu from the precursor alone, with no sink for its carbon": [0, 0, 0, 0, 0, 0, 0], "Cu from the precursor alone, if its residues can form solids, and its carbon graphite, with no barrier": [0, 0, 0, 0, 0, 0, 0], "still_changing_in_the_last_cycle": "200 to 275 °C", "where_the_film_loses_almost_only_Al,_which_can't_last": "175 °C", "C left in broken ligands by its first dose": [7.0, 5.7, 5.7, 5.5, 5.5, 5.5, 5.4], "at_325_°C_where_the_cycles_give_no_growth": {"left_on_each_nm2": {"Cu*": 11, "F*": 7.5, "O*": 2.7, "CuI*": 0.81}}}, "rev-vdW-DF2, if every adsorbate crowds every other": {"50 °C": "no growth of CuAl2, with solid Al2O3 favoured", "75 to 300 °C": "no growth of CuAl2, with solid C favoured", "325 to 575 °C": "no growth of CuAl2, with solid Al2O3 favoured", "600 °C": "etching, with solid Al2O3 favoured", "625 to 650 °C": "etching; a dose converts or removes nearly all of the main solid within reach, so the amounts may depend on that assumed depth"}, "rev-vdW-DF2, if a metal atom can join or leave the film with one halogen, as at a kink": {"50 °C": "no growth of CuAl2, with solid Al2O3 favoured", "75 to 125 °C": "no growth of CuAl2, with solid C favoured", "150 °C": "self-limited growth, off the film's composition, with solid C favoured", "175 to 350 °C": "no growth of CuAl2, with solid Al2O3 favoured", "375 to 450 °C": "no growth of CuAl2", "475 to 525 °C": "etching", "550 to 650 °C": "etching; a dose converts or removes nearly all of the main solid within reach, so the amounts may depend on that assumed depth"}}, "one_simulated_cycle": {"about": "Cycle 100 of rev-vdW-DF2's simulation at 150 °C, on each nm². Only the largest amounts are given.", "doses": [{"dose": "Cu(hfac)(vtms)", "gases_given_off_less_taken_up": {"vtms(g)": 0.52, "Cu(hfac)(vtms)(g)": -0.52, "AlI3(g)": 0.21, "Al(hfac)I2(g)": 0.096}, "left_after_its_purge": {"F*": 7.9, "I*": 4.2, "O*": 3.0, "CCCHCC*": 0.63, "Al(hfac)I*": 0.39, "Al*": 0.16}, "change_in_solids": {"CuAl(s)": 0.18, "CuAl2(s)": -0.1, "Cu9Al4(s)": 0.053, "Cu2Al3(s)": -0.022}}, {"dose": "AlI3", "gases_given_off_less_taken_up": {"Al(hfac)I2(g)": 0.42, "[AlI3]2(g)": -0.2, "AlI3(g)": -0.19, "AlHI2(g)": 0.026, "C2H2(g)": 0.021}, "left_after_its_purge": {"F*": 7.9, "I*": 5.5, "O*": 3.0, "CCCHCC*": 0.63, "Al*": 0.43, "CH2CC*": 0.08}, "change_in_solids": {"CuAl(s)": 0.35, "Cu9Al4(s)": -0.044, "CuAl2(s)": 0.036}}, {"dose": "H2", "gases_given_off_less_taken_up": {"H2(g)": -0.07, "CH3CCH(g)": 0.01}, "left_after_its_purge": {"F*": 7.9, "I*": 5.5, "O*": 3.0, "CCCHCC*": 0.6, "Al*": 0.43, "CH2CC*": 0.1}, "change_in_solids": {}}], "atoms_still_piling_up_in_each_cycle": {"H": 0.028, "F": 0.016, "O": 0.0053}}, "simulated_window_up_to_400_°C": {"rev-vdW-DF2": "none", "r²SCAN+rVV10": "none", "optB88-vdW": "none", "RPBE": "none", "agreement": "No functional has one.", "rev-vdW-DF2, if every adsorbate crowds every other": "none", "rev-vdW-DF2, if the steps whose tops weren't found have no barrier": "none", "rev-vdW-DF2, if a metal atom can join or leave the film with one halogen, as at a kink": "none", "self-limited growth, without the window's other conditions": {"rev-vdW-DF2": "150 °C", "r²SCAN+rVV10": "none", "optB88-vdW": "none", "RPBE": "none"}}}